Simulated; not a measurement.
{"formula": "Hf2TiIn", "space_group": "P4/mmm", "property": "relaxed structure and formation energy", "method": {"name": "r²SCAN", "program": "dft", "known_error": "On alloys and other crystals with few anions or none in our tests, it missed measured formation enthalpies by 0.05 eV per atom and volumes by 1.5% on average. Its competing phases and elements may have used any of our builds. Put on one zero, their energies agreed within 0.13 meV per atom in nine of ten, but about one magnetic run in fifty ended in another state."}, "notes": ["A learned potential took the relaxation's first steps, and DFT finished it. No distortion of lower symmetry was looked for, except any that an order of spins or orbitals brings, so the crystal may be unstable against one.", "The values with spin–orbit coupling rest on a further run, with no atom moved and the spins started along c. All the others leave it out.", "The hull is built from a list of measured and predicted phases of these elements, in the same method. Most of those were relaxed by a learned potential and then loosely by DFT, which in a few left the potential's cell as it was.", "In our tests the cohesive energies of 22 transition metals missed by 0.4 eV per atom on average, and a compound carries its elements' errors in proportion.", "The states at the Fermi level are averaged over about 0.1 eV.", "The formation energy is relative to hcp Hf, ω-Ti (lower in r²SCAN than its usual form) and tetragonal In.", "Our list of phases has no other structure of this formula, so none was compared.", "r²SCAN can give a metal moments that are too large, or that the real one lacks, and can choose the wrong order."], "values": {"formation_energy_eV_per_atom": -0.171, "energy_above_hull_meV_per_atom": 18, "cohesive_energy_eV_per_atom": 5.12, "band_gap_eV": 0.0, "states_at_fermi_level_per_eV_per_atom": 0.35, "unenhanced_sommerfeld_coefficient_mJ_per_K2_per_mol_of_atoms": 0.82, "density_g_per_cm3": 10.34, "volume_Å3_per_atom": 20.87, "magnetic_order": "antiferromagnetic", "kind_of_order_is_decided_in_this_method": true, "net_moment_μB_per_formula_unit": 0.0, "formation_energy_with_spin_orbit_eV_per_atom": -0.176, "band_gap_with_spin_orbit_eV": 0.0, "states_at_fermi_level_with_spin_orbit_per_eV_per_atom": 0.37, "dimensions_of_bonding": 3, "is_polar": false, "nearest_neighbours_Å": {"Hf–Ti": 2.96, "Hf–In": 3.05}, "neighbours": {"Hf": "4 Ti at 2.96 Å, 4 In at 3.05 Å and 6 Hf (1 at 3.26, 4 at 3.50 and 1 at 3.55 Å)", "Ti": "8 Hf at 2.96 Å and 2 In at 3.40 Å", "In": "8 Hf at 3.05 Å, 2 Ti at 3.40 Å and 4 In at 3.50 Å"}, "shortest_distances_of_other_pairs_Å": {"Ti–Ti": 3.5}, "lowest_mixture_of_other_formulas": [{"formula": "Hf3In", "space_group": "I4/mmm", "share_of_atoms": 0.667, "formation_energy_eV_per_atom": -0.185, "structure_is_by_analogy": true}, {"formula": "Ti3In", "space_group": "I4/mmm", "share_of_atoms": 0.333, "formation_energy_eV_per_atom": -0.197, "structure_is_from": "the Materials Project"}], "energy_above_that_mixture_meV_per_atom": 18}, "structure": {"cell": {"a": 3.502, "c": 6.808}, "sites": [["Hf", "2g", 0, 0, 0.2393], ["Ti", "1c", 0.5, 0.5, 0], ["In", "1d", 0.5, 0.5, 0.5]], "relaxed_in": "r²SCAN", "before_relaxation": {"source": "a calculated one from the Alexandria database", "space_group": "P4/mmm", "cell": {"a": 3.504, "c": 6.823}, "sites": [["Hf", "2g", 0, 0, 0.2319], ["Ti", "1c", 0.5, 0.5, 0], ["In", "1d", 0.5, 0.5, 0.5]]}}, "run_times": {"relaxation_and_ground_state": ["The learned potential PET-MAD, first guess at the structure, which DFT may not use (4 atoms): 14 s on 4 vCPUs (Intel Xeon).", "r²SCAN single point, 12 runs: from 7 s (4 atoms, 384 k-points, light settings) to 46 s (16 atoms, 100 k-points, spin-polarised, light settings) on 4 vCPUs (Intel Xeon), summing to 3.7 min.", "r²SCAN single point, 2 runs (spin-polarised): 29 s (8 atoms, 1,568 k-points) and 88 s (16 atoms, 784 k-points) on 16 vCPUs (Intel Xeon).", "r²SCAN relaxation (4 atoms, 486 k-points, spin-polarised, 5 steps): 20 s on 4 vCPUs (Intel Xeon).", "r²SCAN relaxation, 4 runs (spin-polarised): from 13 s (8 atoms, 216 k-points, 5 steps) to 36 s (16 atoms, 128 k-points, 6 steps) on 16 vCPUs (Intel Xeon), summing to 1.8 min.", "r²SCAN single point with band energies (8 atoms, 1,568 k-points, bands at 144 k-points, spin-polarised): 30 s on 16 vCPUs (Intel Xeon).", "r²SCAN single point with density of states (8 atoms, 108 k-points, 864-point k-mesh for the density of states, spin-polarised): 11 s on 16 vCPUs (Intel Xeon).", "r²SCAN+SOC single point with density of states (8 atoms, 108 k-points, 864-point k-mesh for the density of states): 67 s on 16 vCPUs (Intel Xeon).", "Together these used 1.8 vCPU-hours."]}}